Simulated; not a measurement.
{"formula": "Ru(HF2)F4", "space_group": "P-1", "property": "Bader charges", "method": {"name": "r²SCAN+rVV10, with Bader's analysis of the density", "program": "our DFT code", "known_error": "In our tests on over 100 crystals, our DFT code's and VASP's mean charges of an element differed by 0.01 e in the median, and by about 0.3 e at most, in perchlorates, where our DFT code's match a calculation with all the electrons."}, "notes": ["Sites are numbered by element in the order of the structure's list, and are given only where an element's atoms differ by 0.05 e or more.", "A Bader charge is not an oxidation state: in a salt it's usually smaller, and in an alloy it also counts how the atoms share the space.", "Our own script averages the atoms' charges, and gives any maximum of the density on a bond between two like atoms of a non-metal or metalloid to those atoms.", "The remaining notes are on the crystal's structure and ground state.", "Without a U, the gap in r²SCAN+rVV10 of a compound with moments on an open d shell can be several times too narrow.", "r²SCAN+rVV10 can choose the wrong magnetic order, or give one to a crystal that really has none."], "caution": "The crystal's structure or ground state is in some doubt; see the notes after the results.", "values": {"mean_charges_e": {"Ru": 2.52, "H": 0.75, "F": -0.55}, "charges_of_unlike_sites_e": {"F1": -0.51, "F2": -0.5, "F3": -0.62}, "mean_basin_volumes_Å3": {"Ru": 9.4, "H": 0.8, "F": 13.8}}, "structure": {"cell": {"a": 4.925, "b": 4.874, "c": 5.084, "alpha": 90.66, "beta": 114.3, "gamma": 119.7}, "sites": [["Ru", "1a", 0, 0, 0], ["H", "1f", 0.5, 0, 0.5], ["F", "2i", 0.1258, 0.3779, 0.2322], ["F", "2i", 0.1929, 0.2365, 0.7749], ["F", "2i", 0.4554, 0.0657, 0.277]], "relaxed_in": "r²SCAN+rVV10", "starting_structure": "a calculated one from the Alexandria database"}, "ground_state": {"method": "r²SCAN+rVV10", "program": "our DFT code", "energy_above_hull_meV_per_atom": 24, "magnetic_order": "antiferromagnetic"}, "notes_on_the_results": {"notes": ["The remaining notes are on the crystal's structure and ground state.", "The ground state leaves out spin–orbit coupling, which is strong on Ru, and can change or remove the moments, and with them the order and any gap."]}, "run_times": {"this_property": ["Our DFT code, r²SCAN+rVV10 single point with Bader charges (16 atoms, 224 k-points, spin-polarised): 34 s on 16 vCPUs (Intel Xeon)."]}}